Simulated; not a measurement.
{"formula": "HgTi2Br6", "space_group": "C2/m", "property": "refractive index and optical absorption", "method": {"name": "r²SCAN+U+rVV10 by independent particles, moved to HSE06's gap, without excitons, local fields, phonons or spin–orbit coupling", "program": "dft", "known_error": "We have no test on magnets, and in our tests on 54 other crystals with direct gaps over 1.2 eV, it missed the refractive index measured below the gap by 3% on average."}, "notes": ["In a magnet one shift for all transitions is crude, and those within an ion's own shell, which colour many such crystals, are missing. If p, d or f levels of Hg form a band edge, spin–orbit coupling mixes them, which can brighten a weak or forbidden transition, though not one that parity forbids.", "HSE06 can hold up moments and open a false gap in a compound that is really a metal, as many with one d electron or a mixed valence are.", "The onsets share the error of HSE06's gap. In our tests on 44 magnetic insulators of 3d metals, HSE06 missed the measured gap, mostly an edge of absorption, by 0.7 eV on average, and was usually too wide.", "Coordinates of k are in the reciprocal axes of the conventional cell.", "The remaining notes are on the crystal's structure and ground state.", "In our tests on five chlorides and bromides, the gap in r²SCAN with a U was up to 1.5 eV too narrow.", "r²SCAN+U+rVV10 can choose the wrong magnetic order, or give one to a crystal that really has none.", "A U can give moments to a compound with one d electron that really has none, as it does the metal SrVO₃, and VO₂, whose ions really pair.", "With a U, an order of the d orbitals can distort a crystal far more than it really does."], "caution": "The crystal's structure or ground state is in some doubt; see the notes after the results.", "structure": {"cell": {"a": 6.473, "b": 11.543, "c": 8.537, "beta": 92.31}, "sites": [["Hg", "2a", 0, 0, 0], ["Ti", "4h", 0, 0.3375, 0.5], ["Br", "4i", 0.3617, 0, 0.6764], ["Br", "8j", 0.1737, 0.1775, 0.3248]], "relaxed_in": "r²SCAN+U+rVV10 (U = 1.4 eV on Ti)", "starting_structure": "a calculated one from the Alexandria database"}, "values": {"refractive_index_at_long_wavelengths": 2.01, "electronic_permittivity": 4.04, "refractive_index_at_589_nm": 2.26, "refractive_index_at_589_nm_by_polarisation": {"at 42° from a": 2.12, "along b": 2.17, "at 44° from c": 2.47}, "birefringence_at_long_wavelengths": 0.143, "birefringence_at_589_nm": 0.357, "abbe_number": null, "onset_of_direct_absorption_at_1_per_μm_eV": 2.2, "onset_above_band_gap_eV": 0.3, "onset_of_direct_absorption_at_10_per_μm_eV": 3.36, "direct_absorption_at_589_nm_per_μm": 0.3, "efficiency_of_an_ideal_solar_cell_0.5_μm_thick_by_direct_absorption_percent": 17.0}, "ground_state": {"method": "r²SCAN+U+rVV10", "program": "dft", "energy_above_hull_meV_per_atom": 83, "magnetic_order": "ferromagnetic", "kind_of_order_is_decided_in_this_method": false}, "notes_on_the_results": {"notes": ["Every transition is moved up by 0.59 eV, which makes the least direct gap 1.97 eV, as in HSE06. The band gap in HSE06 is 1.89 eV, and without phonons nothing is absorbed between the two.", "The transition across r²SCAN+U+rVV10's least direct gap, at the zone-boundary point k = (0, 1, 0), is weak: its Kane energy 2|p|²/m is 0.06 eV, as a mean over polarisations. The first transition at that point whose mean Kane energy is 1 eV or more lies 1.93 eV higher.", "The polarisations' onsets lie close together: their spread, from where one reaches 1 per μm to where all do, is 0.06 eV.", "Up to 9 eV, the mean ε₂, smoothed by 0.1 eV, has peaks of 1.4 at 2.4 eV, 1.7 at 3.6 eV, 3.3 at 4.3 eV and 5.0 at 6.0 eV.", "Light of 589 nm lies above the direct gap, so the index there is the real part of a complex one, which we haven't tested and which can change fast with the wavelength. The mean index doesn't rise from 656 nm to 486, where it is 2.16 and 2.10, so it has no Abbe number.", "Sunlight (AM1.5G) offers 17.2 mA/cm² above the band gap of 1.89 eV, of which a film 500 nm thick on a mirror, with no reflection at its front, absorbs 11.7 by direct transitions. With only the radiative loss of a perfect absorber with that gap, a film's efficiency would be 17.0%.", "The remaining notes are on the crystal's structure and ground state.", "The crystal's relaxation began in space group P-31m with 9 atoms in the primitive cell, and didn't keep that symmetry.", "The crystal's strongest bonds, judged by their lengths, formed layers before its relaxation, and now form a three-dimensional network.", "The magnetic order is undecided, since the lowest states are too close to rank with confidence.", "The gap depends on the order: in r²SCAN+U+rVV10 and on the same k-points, another state, with opposed spins and no net moment, has a gap that is 0.07 eV wider."]}, "run_times": {"this_property": ["HSE06 single point with band energies (9 atoms, 24 k-points, bands at 2 k-points, spin-polarised): 49 s on 16 vCPUs (Intel Xeon).", "r²SCAN+U+rVV10 single point with independent-particle optics (9 atoms, 144 k-points, 72-point k-mesh for the optics, 109 bands, k·p interpolation between the k-points, spin-polarised): 55 s on 16 vCPUs (Intel Xeon).", "r²SCAN+U+rVV10 single point with independent-particle optics (9 atoms, 144 k-points, 1 k-point for the optics, 26 empty bands, spin-polarised): 81 s on 16 vCPUs (Intel Xeon).", "Together these used 49 vCPU-minutes."]}}